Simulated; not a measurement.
{"molecule": "CH2FCF3", "what": "The cross section and rate for the ionisation of 1,1,1,2-tetrafluoroethane by electrons, with its polarisability, in the gas", "formula": "C2H2F4", "smiles": "FCC(F)(F)F", "about": "Each species is calculated as one molecule in vacuum, in its lowest form found. Molecules are chosen to fill series, and some have never been made.", "series": ["The ions of fluoroethanes, in the gas"], "method": {"structure": "The lowest form found of the neutral, a singlet, from starts that the learned potential OrbMol-v2 proposed. It was relaxed in ωB97X-D3(BJ), in PySCF.", "cross_section": "The binary-encounter-Bethe (BEB) model of Kim and Rudd (Phys. Rev. A 50, 3954), a formula with no fitted constant, on the binding and kinetic energies of Hartree–Fock orbitals from PySCF 2.15.1. Those are in def2-TZVP. The level with the largest share (98%) of the orbital that ωB97X-D3(BJ)'s ion lacks is moved to ωB97M-V's vertical ionisation energy, as is any that lies above that, and the others keep Hartree–Fock's energies, which are often too deep. The rates depend strongly on those levels, so they're rougher than the peak. It's the total over all the ions that a collision gives, but leaves out excitation followed by autoionisation. Orbitals of like energies are listed together.", "on_G₀W₀'s_levels": "The same sum, on ωB97X-D3(BJ)'s orbitals in that basis, with their binding energies from PySCF's G₀W₀ (density-fitted, by analytic continuation), and with no level moved. Each estimates a band of the photoelectron spectrum, without spin–orbit coupling, though beyond about 20 eV a real band often breaks up into satellites. Levels that DFT puts deeper than 40 eV only keep DFT's energies, and are marked so. A level's make-up is Löwdin's, in the free atoms' orbitals.", "dipole_and_polarisability": "ωB97M-V without its VV10 term, in PySCF, with all electrons in x2c-TZVPPall and diffuse functions. The polarisability is the electronic part alone, from the dipole in small static fields."}, "checks_against_measurements": ["On 13 measured peak cross sections of main-group molecules (etchants, CO2 and halides of Si, Ga, Ge and Sn), BEB on Hartree–Fock's levels is off by a mean of 1.54 Å² (20.6%), and it misses the limits that were set beforehand (20% in values, 50% in their differences, and 85% of those with the right sign). Its mean signed error is -9.8%, and its largest is 3.71 Å². Its differences between related molecules are 38% off, and 10 of the 11 that are clearly not zero have the right sign. On those 13, BEB on G₀W₀'s levels is off by 22.7%, and misses the limits too. On 7 more (alcohols, oxides of nitrogen and C2H2), which are too few to judge, the two are off by 12.5% and 20.6%, or 16.1% and 19.5% with a rough value for SiMe4.", "The rates, and the cross sections away from the peak, aren't checked.", "On 240 measured photoelectron bands up to 20 eV, of 50 small closed-shell molecules with no metal (matched in order), G₀W₀ is off by a mean of 0.24 eV (1.6%) and at most 1.0 eV, which passes the limit of 3% that was set beforehand. On 58 measured first bands of closed shells, many with heavy atoms, G₀W₀ is off by a mean of 0.15 eV (1.3%) and at most 0.5 eV, which passes the limit of 3% that was set beforehand. Radicals' aren't checked.", "On 16 measured polarisabilities (of hydrides, halides, three metallocenes and OsO4), ωB97M-V is off by a mean of 0.31 Å³ (3.6%), which passes the limit of 6% that was set beforehand, as do its trends. Its mean signed error is -2.2%, and its largest is 0.93 Å³. Its differences between related molecules are 11% off, and 23 of the 23 that are clearly not zero have the right sign."], "doubts": ["Some of these results are doubtful; see the notes after them."], "vertical_ionisation_energy_eV": {"ωB97M-V": 13.32, "PBE0-D3(BJ)": 13.09, "r²SCAN-D4": 12.69, "B2GP-PLYP-D3(BJ)": 13.5, "CCSD(T)": 13.7}, "Hartree–Fock_orbitals_[binding_eV,kinetic_eV,electrons]": [[15.2, 69.6, 2, "moved to the ionisation energy"], [15.6, 55.9, 2], [18.1, 92.9, 4], [18.3, 91.6, 2], [18.5, 80.3, 2], [19.3, 81.9, 4], [20.0, 74.3, 2], [20.3, 65.6, 2], [22.2, 64.5, 2], [22.8, 73.3, 4], [25.5, 72.4, 2], [29.2, 57.7, 2], [44.6, 103.5, 6], [47.3, 91.0, 2], [311.2, 436.2, 4], [716.7, 1013.4, 8]], "BEB_cross_section_Å²": {"15 eV": 0.0688, "20 eV": 0.552, "30 eV": 2.63, "50 eV": 5.3, "70 eV": 6.53, "100 eV": 7.16, "200 eV": 6.7, "500 eV": 4.49, "1000 eV": 2.87}, "its_peak": {"eV": 119, "Å²": 7.23}, "BEB_rate_coefficient_for_Maxwellian_electrons_m³_per_s": {"kT = 2 eV": {"value": 1.3e-17, "with_the_methods'_highest_and_lowest_ionisation_energies": [1.2e-17, 1.7e-17]}, "kT = 3 eV": {"value": 2.2e-16, "with_the_methods'_highest_and_lowest_ionisation_energies": [2.1e-16, 2.6e-16]}, "kT = 5 eV": {"value": 2.8e-15, "with_the_methods'_highest_and_lowest_ionisation_energies": [2.7e-15, 3e-15]}, "kT = 10 eV": {"value": 2.5e-14, "with_the_methods'_highest_and_lowest_ionisation_energies": [2.5e-14, 2.6e-14]}}, "on_G₀W₀'s_levels": {"G₀W₀_levels_[binding_eV,kinetic_eV,electrons,make-up]": [[13.8, 76.9, 2, "65% F 2p, 23% C 2p"], [14.3, 68.1, 2, "60% F 2p, 20% H 1s"], [15.6, 96.4, 2, "100% F 2p"], [16.1, 92.2, 4, "98% F 2p"], [16.4, 84.6, 2, "90% F 2p"], [17.2, 85.1, 4, "97% F 2p"], [18.3, 54.4, 2, "49% F 2p, 36% C 2p"], [18.3, 67.6, 2, "62% F 2p, 21% C 2p"], [20.1, 61.1, 2, "54% F 2p, 33% C 2p"], [20.8, 74.0, 4, "70% F 2p"], [23.1, 76.0, 2, "54% F 2p"], [26.1, 59.0, 2, "38% C 2s, 20% C 2p"], [38.5, 103.5, 6, "81% F 2s"], [41.5, 89.2, 2, "68% F 2s, 21% C 2s"], [284.7, 435.7, 4, "100% C 1s", "DFT's"], [674.8, 1012.8, 8, "100% F 1s", "DFT's"]], "BEB_cross_section_Å²": {"15 eV": 0.0676, "20 eV": 0.957, "30 eV": 3.51, "50 eV": 6.48, "70 eV": 7.76, "100 eV": 8.37, "200 eV": 7.69, "500 eV": 5.09, "1000 eV": 3.24}, "its_peak": {"eV": 113, "Å²": 8.41}, "BEB_rate_coefficient_for_Maxwellian_electrons_m³_per_s": {"kT = 2 eV": 1.9e-17, "kT = 3 eV": 3.3e-16, "kT = 5 eV": 3.9e-15, "kT = 10 eV": 3.3e-14}, "agreement": "Its first level, at 13.79 eV, is 4% above ωB97M-V's vertical ionisation energy. Its peak is 16% above that on Hartree–Fock's levels, and its rate at kT = 3 eV is 48% above theirs."}, "in_ωB97M-V": {"dipole_moment_D": 2.04, "mean_polarisability_Å³": 4.6}, "atoms_in_ωB97X-D3(BJ)_Å": "F 0.000 0.000 0.000; C -0.683 -0.613 1.021; C -2.175 -0.563 0.736; F -2.623 0.695 0.638; F -2.487 -1.201 -0.399; F -2.832 -1.163 1.745; H -0.487 -0.088 1.959; H -0.374 -1.658 1.092", "notes_on_the_results": {"doubts": ["ωB97M-V is 0.38 eV from CCSD(T) for the vertical ionisation energy, so the main value is unsure."]}, "run_times": ["ωB97X-D3(BJ) relaxations of a neutral species, with its vibrations, and its single points in four functionals and with spin–orbit coupling, and its ions at that structure, its Hartree–Fock orbitals and its dipole in small fields, in PySCF (8 atoms): 432 s on 4 vCPUs (AMD EPYC).", "ωB97X-D3(BJ) single points of a neutral and its cation, with the neutral's Hartree–Fock orbitals and G0W0 levels, in PySCF (8 atoms): 31 s on 4 vCPUs (AMD EPYC)."]}